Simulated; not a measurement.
{"formula": "CsCuF4", "space_group": "I4/mcm", "property": "infrared spectrum", "method": {"name": "r²SCAN, from the harmonic vibrations at Γ and the Born charges", "program": "dft", "known_error": "In our tests of r²SCAN on 200 measured infrared and Raman lines of 41 crystals, half of the frequencies were within 1.6% and nine in ten within 7%, soft ones worst, but no intensity was compared with a measurement."}, "notes": ["By symmetry, the optical modes are 2A1g + B1g + 2B2g + 4Eg, seen in Raman spectra alone; 3A2u + 5Eu, seen in infrared spectra alone; and A1u + 2A2g + 3B1u + B2u, seen in neither.", "Only a few kinds of bond are examined in naming a mode's motion, so it may also stretch others.", "The lines are at their harmonic, transverse frequencies, and a negative one is imaginary. Stability away from Γ wasn't calculated. Intensities are areas, averaged over directions and for a mole of the formula as it's written. A relative one has the largest as 100, and is null where symmetry forbids the line. Brackets give the direction of the field that is absorbed. Only the main shares of the kinetic energy are given.", "The remaining notes are on the crystal's structure and ground state.", "A real form can lie above another if it is made at high pressure or temperature. DFT can also misrank two forms, as r²SCAN puts rutile above anatase, and hcp Co above bcc.", "In our tests on oxides and fluorides of Cu or Ag that is beyond divalent, the gap in r²SCAN was typically 45 to 65% narrower than HSE06's, which may itself be too wide."], "caution": "Some of these results are doubtful; see the notes after them.", "values": {"infrared_active_lines": 8, "strongest_line_cm-1": null, "as_calculated_for_the_unstable_structure": {"strongest_line_cm-1": 675, "its_intensity_km_per_mol": 287, "total_intensity_km_per_mol": 737, "highest_polar_longitudinal_frequency_cm-1": 711, "lines": [{"frequency_cm-1": -50, "symmetry": "Eg", "relative_intensity": null, "raman_active": true, "kinetic_energy": "F 95%", "motion": "turns CuF₄ groups"}, {"frequency_cm-1": 48, "symmetry": "Eu (⊥ c)", "relative_intensity": 6, "raman_active": false, "kinetic_energy": "F 47%, Cu 40%", "motion": "shifts CuF₄ groups"}, {"frequency_cm-1": 53, "symmetry": "A2g", "relative_intensity": null, "raman_active": false, "kinetic_energy": "Cs 90%"}, {"frequency_cm-1": 69, "symmetry": "B1u", "relative_intensity": null, "raman_active": false, "kinetic_energy": "F 56%, Cu 44%", "motion": "shifts CuF₄ groups"}, {"frequency_cm-1": 75, "symmetry": "Eg", "relative_intensity": null, "raman_active": true, "kinetic_energy": "Cs 92%"}, {"frequency_cm-1": 89, "symmetry": "Eu (⊥ c)", "relative_intensity": 9, "raman_active": false, "kinetic_energy": "Cs 38%, Cu 36%, F 26%", "motion": "shifts CuF₄ groups"}, {"frequency_cm-1": 100, "symmetry": "A2u (∥ c)", "relative_intensity": 14, "raman_active": false, "kinetic_energy": "Cs 51%, F 28%, Cu 21%"}, {"frequency_cm-1": 104, "symmetry": "B1g", "relative_intensity": null, "raman_active": true, "kinetic_energy": "F 100%", "motion": "turns CuF₄ groups"}, {"frequency_cm-1": 114, "symmetry": "Eg", "relative_intensity": null, "raman_active": true, "kinetic_energy": "F 98%", "motion": "turns CuF₄ groups"}, {"frequency_cm-1": 134, "symmetry": "A2g", "relative_intensity": null, "raman_active": false, "kinetic_energy": "F 90%", "motion": "turns CuF₄ groups"}, {"frequency_cm-1": 162, "symmetry": "B2u", "relative_intensity": null, "raman_active": false, "kinetic_energy": "F 100%", "motion": "bends CuF₄ groups"}, {"frequency_cm-1": 182, "symmetry": "A1u", "relative_intensity": null, "raman_active": false, "kinetic_energy": "F 100%", "motion": "bends CuF₄ groups"}, {"frequency_cm-1": 278, "symmetry": "Eu (⊥ c)", "relative_intensity": 32, "raman_active": false, "kinetic_energy": "F 56%, Cu 44%", "motion": "bends CuF₄ groups"}, {"frequency_cm-1": 293, "symmetry": "A2u (∥ c)", "relative_intensity": 0, "raman_active": false, "kinetic_energy": "F 85%, Cu 15%", "motion": "bends CuF₄ groups"}, {"frequency_cm-1": 301, "symmetry": "B1u", "relative_intensity": null, "raman_active": false, "kinetic_energy": "F 84%, Cu 16%", "motion": "bends CuF₄ groups"}, {"frequency_cm-1": 303, "symmetry": "B2g", "relative_intensity": null, "raman_active": true, "kinetic_energy": "F 100%", "motion": "bends CuF₄ groups"}, {"frequency_cm-1": 306, "symmetry": "A1g", "relative_intensity": null, "raman_active": true, "kinetic_energy": "F 100%", "motion": "bends CuF₄ groups"}, {"frequency_cm-1": 306, "symmetry": "Eu (⊥ c)", "relative_intensity": 0, "raman_active": false, "kinetic_energy": "F 83%, Cu 17%", "motion": "bends CuF₄ groups"}, {"frequency_cm-1": 523, "symmetry": "Eg", "relative_intensity": null, "raman_active": true, "kinetic_energy": "F 100%", "motion": "stretches Cu–F antisymmetrically"}, {"frequency_cm-1": 582, "symmetry": "A1g", "relative_intensity": null, "raman_active": true, "kinetic_energy": "F 100%", "motion": "stretches Cu–F symmetrically"}, {"frequency_cm-1": 583, "symmetry": "B2g", "relative_intensity": null, "raman_active": true, "kinetic_energy": "F 100%", "motion": "stretches Cu–F symmetrically"}, {"frequency_cm-1": 666, "symmetry": "B1u", "relative_intensity": null, "raman_active": false, "kinetic_energy": "F 60%, Cu 40%", "motion": "stretches Cu–F antisymmetrically"}, {"frequency_cm-1": 672, "symmetry": "Eu (⊥ c)", "relative_intensity": 96, "raman_active": false, "kinetic_energy": "F 60%, Cu 40%", "motion": "stretches Cu–F antisymmetrically"}, {"frequency_cm-1": 675, "symmetry": "A2u (∥ c)", "relative_intensity": 100, "raman_active": false, "kinetic_energy": "F 59%, Cu 41%", "motion": "stretches Cu–F antisymmetrically"}]}}, "structure": {"cell": {"a": 6.203, "c": 12.261}, "sites": [["Cs", "4a", 0, 0, 0.25], ["Cu", "4d", 0, 0.5, 0], ["F", "16l", 0.1415, 0.6415, 0.1005]], "relaxed_in": "r²SCAN", "starting_structure": "a calculated one from the Materials Project"}, "ground_state": {"method": "r²SCAN", "program": "dft", "energy_above_hull_meV_per_atom": 62, "magnetic_order": "none"}, "notes_on_the_results": {"notes": ["The second strongest line, at 672 cm⁻¹, is 96% as strong as the strongest, so a small error could make them change places. No line or strength counts as a value, since the structure is unstable.", "The Born charges, as means over directions and each element's atoms, are 1.40 for Cs, 1.79 for Cu and −0.80 for F. A line's dipole needn't follow from the mean Born charges, since their principal values run from 1.11 to 2.16 for Cu and from −1.47 to −0.33 for F.", "An imaginary frequency means that in r²SCAN the crystal would distort along that vibration. Moving the atoms along the vibration at 50i cm⁻¹ would lower the space group to C2/c or C2/m, or further, depending on how its components are combined.", "The remaining notes are on the crystal's structure and ground state.", "The crystal lies 62 meV per atom above another structure of this formula, one from our own calculations in space group P4/mmm."]}, "run_times": {"this_property": ["r²SCAN DFPT Γ-point phonons, permittivity and Born charges with their ground state (12 atoms, 75 k-points, further k-points of its own for the field's response): 35 s on 16 vCPUs (Intel Xeon)."]}}